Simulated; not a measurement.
{"formula": "K2OsBr6", "space_group": "C2/m", "property": "altermagnetism and spin splitting", "method": {"name": "r²SCAN+rVV10", "program": "dft", "known_error": "Its classing of a given order agreed with a second analysis for all 137 antiferromagnets in our tests, so it is as sure as the calculated order and structure."}, "notes": ["The values leave out spin–orbit coupling.", "The remaining notes are on the crystal's structure and ground state.", "Without a U, the gap in r²SCAN+rVV10 of a compound with moments on an open d shell can be several times too narrow.", "The magnetic orders were compared without spin–orbit coupling, which is strong on Os, and can change which is lowest.", "r²SCAN+rVV10 can choose the wrong magnetic order, or give one to a crystal that really has none."], "caution": "The crystal's structure or ground state is in some doubt; see the notes after the results.", "structure": {"cell": {"a": 12.057, "b": 7.379, "c": 7.605, "beta": 128.09}, "sites": [["K", "4i", 0.2485, 0, 0.7353], ["Os", "2a", 0, 0, 0], ["Br", "4i", 0.2559, 0, 0.303], ["Br", "8j", 0.03, 0.2386, 0.798]], "relaxed_in": "r²SCAN+rVV10", "starting_structure": "a calculated one from the Open Quantum Materials Database"}, "values": {"is_altermagnet": false, "largest_spin_moment_within_a_sphere_μB": 1.24}, "ground_state": {"method": "r²SCAN+rVV10", "program": "dft", "energy_above_hull_meV_per_atom": 0, "magnetic_order": "antiferromagnetic"}, "notes_on_the_results": {"notes": ["In the calculated order, spins are opposed in all of the Os–Os pairs at 7.07 Å and in all at 7.16 Å. The real crystal's pattern can be another.", "It isn't an altermagnet, since a translation takes one spin's atoms to the other's, which makes the two spins' bands the same at every k-point. None of the orders that were searched is one.", "The remaining notes are on the crystal's structure and ground state.", "By the formula's charges, its Os has four 5d electrons, and in an octahedron spin–orbit coupling usually leaves such an ion with no moment (J = 0). So the real crystal may well have no moments on Os, and no order of them. In our tests K₂OsBr₆ and Ba₂YIrO₆ kept their moments even with the coupling, though both are really non-magnetic (Warzanowski et al., doi:10.1103/PhysRevB.108.125120, 2023; and Hammerath et al., arXiv:1707.06027, 2017)."]}}